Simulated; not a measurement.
{"formula": "Na3PS4", "space_group": "P-42_1c", "property": "relaxed structure and ground state", "method": {"name": "PBE0", "program": "dft", "in_general": "The crystal is relaxed with density functional theory in a plane-wave PAW code, using PBE0, a hybrid functional with a quarter of exact exchange, with spin. DFT starts from a learned potential's guess (PET-MAD or PET-OMat) where that lies near the starting structure, and from the starting structure too where the guess goes far. A few collinear magnetic orders are tried wherever a moment survives, and the relaxation keeps the starting symmetry unless such an order lowers it. All this is at 0 K, for perfectly ordered crystals, without zero-point energy, spin–orbit coupling, a Hubbard U or long-range dispersion forces. Here r²SCAN relaxes each crystal first and searches its magnetic orders. PBE0 then relaxes it again on a coarser k-mesh, and its energy is corrected to the usual mesh by the change that r²SCAN shows between the two. In HSE06, where we tested it, that leaves an error of about 2 meV per atom in an insulator, and up to 20 in a metal. Where both functionals give a crystal no moments and a gap of over 0.15 eV, and r²SCAN shows that the coarser mesh displaces its structure, that is corrected in the same way.", "caveats": ["PBE0 is meant for wide gaps. In our tests, those that it put under 5 eV were 0.5 eV too wide on average, though ZnO's and AgCl's were a little too narrow."]}, "structure": {"cell": {"a": 6.967, "c": 7.114}, "sites": [["Na", "2a", 0, 0, 0], ["Na", "4d", 0, 0.5, 0.0847], ["P", "2b", 0, 0, 0.5], ["S", "8e", 0.1505, 0.1891, 0.3355]], "relaxed_in": "PBE0", "starting_structure": "a measured one from the Crystallography Open Database", "before_relaxation": {"space_group": "P-42_1c", "cell": {"a": 6.959, "c": 7.083}, "sites": [["Na", "2a", 0, 0, 0], ["Na", "4d", 0, 0.5, 0.0719], ["P", "2b", 0, 0, 0.5], ["S", "8e", 0.1545, 0.1859, 0.3339]]}}, "values": {"volume_Å3_per_atom": 21.58, "density_g_per_cm3": 2.19, "formation_energy_eV_per_atom": -0.995, "band_gap_eV": 4.17, "least_direct_gap_eV": 4.17, "magnetic_order": "none"}, "measured": ["Measured at 300 K: a = 6.959 Å and c = 7.083 Å (Nishimura et al., Journal of Materials Chemistry A, 2017; COD 7229732). The relaxed volume is 0.7% larger. In the measured cell, the relaxed fractional coordinates put every atom within 0.10 Å of its measured place."], "notes_on_the_results": {"notes": ["Relaxed Na₃PS₄: space group P-42_1c, 16 atoms in the primitive cell, 21.58 Å³ per atom, 2.19 g/cm³", "Neighbours: Na1 has 8 S (4 at 2.92 and 4 at 3.46 Å) [NaS₈ triangular dodecahedron]. Na2 has 6 S (2 at 2.83, 2 at 2.99 and 2 at 3.00 Å). P has 4 S at 2.05 Å. S has 1 P at 2.05 Å and 5 Na (4 at 2.83 to 3.00 and 1 at 3.46 Å). The shortest Na–Na distance is 3.54 Å and Na–P 3.54 Å.", "Formation energy: −0.995 eV per atom, from bcc Na (space group Im-3m), black P (space group Cmce; measured enthalpies usually start from red P or else from white P, which lies higher) and orthorhombic S₈ (space group Fddd).", "Magnetism: no moments.", "r²SCAN had relaxed the crystal to 21.32 Å³ per atom.", "Band gap (PBE0): 4.17 eV, direct, at Γ. On this structure r²SCAN's gap is 2.74 eV, and direct. PBE0 is meant for wide gaps. In our tests, those that it put under 5 eV were 0.5 eV too wide on average, though ZnO's and AgCl's were a little too narrow."]}, "run_times": {"this_calculation": ["r²SCAN single point, 4 runs (16 atoms): from 10 s (36 k-points, spin-polarised) to 27 s (108 k-points) on 4 vCPUs, summing to 71 s.", "r²SCAN relaxation (16 atoms, 36 k-points, 5 steps): 11 s on 4 vCPUs (AMD EPYC).", "PBE0 relaxation (16 atoms, 3×3×3 k-mesh, 5 steps): 78 s on 16 vCPUs (Intel Xeon).", "r²SCAN single point with band energies (16 atoms, 36 k-points, bands at 42 k-points): 9 s on 16 vCPUs (Intel Xeon).", "r²SCAN single point with band energies (16 atoms, 36 k-points, bands at 3 k-points): 23 s on 4 vCPUs (Intel Xeon).", "PBE0 single point (16 atoms, 32 k-points): 40 s on 16 vCPUs (Intel Xeon).", "Together these used 41 vCPU-minutes."]}}